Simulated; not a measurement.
{"formula": "Mg5Ni6Al", "space_group": "Immm", "property": "relaxed structure and formation energy", "method": {"name": "r²SCAN", "program": "dft", "known_error": "On magnetic metals in our tests, it missed measured formation enthalpies by 0.08 eV per atom and volumes by 2% on average. Its competing phases and elements may have used any of our builds. Put on one zero, their energies agreed within 0.13 meV per atom in nine of ten, but about one magnetic run in fifty ended in another state."}, "notes": ["A learned potential took the relaxation's first steps, and DFT finished it. No distortion of lower symmetry was looked for, except any that an order of spins or orbitals brings, so the crystal may be unstable against one.", "The hull is built from a list of measured and predicted phases of these elements, in the same method. Most of those were relaxed by a learned potential and then loosely by DFT, which in a few left the potential's cell as it was.", "In our tests the cohesive energies of 22 transition metals missed by 0.4 eV per atom on average, and a compound carries its elements' errors in proportion.", "The states at the Fermi level are averaged over about 0.1 eV.", "A label such as Mg1 counts that element's sites, in the structure's order.", "The formation energy is relative to hcp Mg, ferromagnetic fcc Ni and fcc Al.", "Our list of phases has no other structure of this formula, so none was compared."], "caution": "Some of these results are doubtful; see the notes after them.", "values": {"formation_energy_eV_per_atom": -0.197, "energy_above_hull_meV_per_atom": 48, "cohesive_energy_eV_per_atom": 3.54, "band_gap_eV": 0.0, "states_at_fermi_level_per_eV_per_atom": 0.34, "unenhanced_sommerfeld_coefficient_mJ_per_K2_per_mol_of_atoms": 0.8, "density_g_per_cm3": 5.19, "volume_Å3_per_atom": 13.36, "magnetic_order": "ferromagnetic", "kind_of_order_is_decided_in_this_method": true, "net_moment_μB_per_formula_unit": 1.6, "dimensions_of_bonding": 3, "is_polar": false, "nearest_neighbours_Å": {"Ni–Al": 2.48, "Mg–Ni": 2.56}, "neighbours": {"Mg1": "8 Ni (4 at 2.56 and 4 at 2.66 Å), 4 Mg at 2.97 Å and 2 Al at 3.00 Å", "Mg2": "8 Ni (4 at 2.56, 2 at 2.58 and 2 at 2.64 Å) and 4 Mg (2 at 2.95 and 2 at 3.00 Å)", "Mg3": "8 Ni (4 at 2.63 and 4 at 2.64 Å) and 6 Mg (2 at 2.95, 2 at 2.97 and 2 at 3.00 Å)", "Ni1": "2 Al at 2.52 Å, 6 Mg (2 at 2.58, 2 at 2.64 and 2 at 2.66 Å) and 5 Ni (1 at 2.75 and 4 at 2.93 Å)", "Ni2": "1 Al at 2.48 Å, 7 Mg (3 at 2.56, 2 at 2.63 and 2 at 2.64 Å) and 3 Ni (1 at 2.87 and 2 at 2.93 Å)", "Al": "8 Ni (4 at 2.48 and 4 at 2.52 Å) and 6 Mg (2 at 3.00 and 4 at 3.04 Å)"}, "lowest_mixture_of_other_formulas": [{"formula": "Mg2Ni3Al", "space_group": "P6_3/mmc", "share_of_atoms": 0.5, "formation_energy_eV_per_atom": -0.345, "structure_is_from": "OQMD"}, {"formula": "Mg2Ni", "space_group": "P6_222", "share_of_atoms": 0.25, "formation_energy_eV_per_atom": -0.123, "structure_is_from": "the Materials Project"}, {"formula": "MgNi2", "space_group": "P6_3/mmc", "share_of_atoms": 0.25, "formation_energy_eV_per_atom": -0.167, "structure_is_from": "the Materials Project"}], "energy_above_that_mixture_meV_per_atom": 48}, "structure": {"cell": {"a": 4.225, "b": 5.991, "c": 12.666}, "sites": [["Mg", "2a", 0, 0, 0], ["Mg", "4i", 0, 0, 0.3278], ["Mg", "4j", 0.5, 0, 0.1647], ["Ni", "4h", 0, 0.2298, 0.5], ["Ni", "8l", 0, 0.2609, 0.1602], ["Al", "2d", 0.5, 0, 0.5]], "relaxed_in": "r²SCAN", "before_relaxation": {"source": "a calculated one from the Alexandria database", "space_group": "Immm", "cell": {"a": 4.238, "b": 6.1, "c": 12.768}, "sites": [["Mg", "2a", 0, 0, 0], ["Mg", "4i", 0, 0, 0.3268], ["Mg", "4j", 0.5, 0, 0.1641], ["Ni", "4h", 0, 0.2271, 0.5], ["Ni", "8l", 0, 0.2622, 0.1597], ["Al", "2d", 0.5, 0, 0.5]]}}, "notes_on_the_results": {"notes": ["DFT often gives a metal weak moments that the real one lacks, so this one's may not be real."]}, "run_times": {"relaxation_and_ground_state": ["The learned potential PET-OMat, first guess at the structure, which DFT may not use (12 atoms): 13 s on 4 vCPUs (AMD EPYC).", "r²SCAN single point, 11 runs (12 atoms): from 10 s (192 k-points, light settings) to 46 s (192 k-points, spin-polarised, light settings) on 4 vCPUs (AMD EPYC), summing to 5.1 min.", "r²SCAN single point, 19 runs (spin-polarised): from 9 s (12 atoms, 192 k-points, light settings) to 27 s (24 atoms, 120 k-points, light settings) on 16 vCPUs, summing to 5.0 min.", "r²SCAN relaxation (12 atoms, 243 k-points, spin-polarised, 5 steps): 15 s on 16 vCPUs (AMD EPYC).", "r²SCAN single point (12 atoms, 192 k-points, spin-polarised, light settings): 1.8 min on 16 vCPUs (AMD EPYC).", "r²SCAN single point with band energies (12 atoms, 540 k-points, bands at 235 k-points, spin-polarised): 29 s on 16 vCPUs (AMD EPYC).", "Together these used 2.4 vCPU-hours."]}}